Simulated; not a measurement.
{"formula": "Hf2Ni2GaSb", "space_group": "I-42d", "property": "Seebeck coefficient against doping and temperature", "of": {"carriers": "electrons"}, "method": {"name": "Boltzmann equation at a constant relaxation time, on r²SCAN's bands with spin–orbit coupling", "program": "The DFT code and BoltzTraP2 26.3.1", "known_error": "In our tests on 18 doped crystals with gaps under 1 eV in r²SCAN, it missed 76 measured coefficients by 24 μV/K in the median, and nine in ten by under 100."}, "notes": ["BoltzTraP2 interpolated the bands from 225 k-points that symmetry leaves distinct, and misses further points near the edges by about 1 meV.", "The undoped values hang on the gap, and the coefficient above all on the assumption that electrons and holes have the same relaxation time. At 300 K they hold only for a perfect crystal, since a real one's defects can outnumber so few carriers.", "Each mass is that of one parabolic band with as many electrons and the same conductivity or Seebeck coefficient. Those are of the electrons alone, and count the undoped crystal's own among them.", "The values without an axis are for grains of all orientations side by side.", "While one sign of carrier conducts, the coefficient depends on how the relaxation time changes with energy, and not on its length. The second set of values has scattering in proportion to the density of states, which in doped crystals missed measurements by more, nearly always falling short, and sometimes had the wrong sign.", "The highest power factor is sought among the dopings of 10¹⁷ to 10²¹ per cm³ that give the coefficient the carriers' own sign, and leave the Fermi level within 0.5 eV of the gap.", "Doping only moves the Fermi level in the static crystal's bands, which is crude at 10²¹ per cm³. Phonon drag and polarons are left out, and whether the crystal can be so doped or so heated isn't calculated.", "The remaining notes are on the crystal's structure and ground state.", "In an intermetallic compound, boride, carbide or silicide of a transition metal, the gap in r²SCAN can be too wide as well as too narrow."], "caution": "Some of these results are doubtful; see the notes after them.", "structure": {"cell": {"a": 5.967, "c": 11.905}, "sites": [["Hf", "8c", 0, 0, 0.2423], ["Ni", "8d", 0.2506, 0.25, 0.125], ["Ga", "4a", 0, 0, 0], ["Sb", "4b", 0, 0, 0.5]], "relaxed_in": "r²SCAN", "starting_structure": "a calculated one from the Open Quantum Materials Database"}, "values": {"net_doping_per_cm3": [1e+18, 1e+19, 1e+20, 1e+21], "seebeck_coefficient_microvolt_per_K": {"300 K": [-534, -341, -173, -47], "600 K": [-371, -439, -254, -92], "900 K": [-158, -271, -298, -130]}, "seebeck_coefficient_with_scattering_by_density_of_states_microvolt_per_K": {"300 K": [-421, -231, -100, -29], "600 K": [-404, -359, -187, -60], "900 K": [-252, -300, -240, -89]}, "seebeck_coefficient_by_axis_microvolt_per_K": {"a": {"300 K": [-518, -326, -163, -49], "600 K": [-374, -432, -250, -94], "900 K": [-158, -270, -297, -131]}, "c": {"300 K": [-596, -398, -199, -43], "600 K": [-365, -456, -265, -89], "900 K": [-159, -273, -302, -126]}}, "conductivity_over_relaxation_time_1e18_per_ohm_m_s": {"300 K": [0.046, 0.46, 4.5, 40], "600 K": [0.081, 0.44, 4.3, 39], "900 K": [0.71, 0.86, 4.1, 38]}, "conductivity_over_relaxation_time_by_axis_1e18_per_ohm_m_s": {"a": {"300 K": [0.055, 0.54, 4.9, 41], "600 K": [0.087, 0.47, 4.5, 40], "900 K": [0.74, 0.91, 4.4, 40]}, "c": {"300 K": [0.029, 0.3, 3.7, 37], "600 K": [0.07, 0.37, 3.8, 36], "900 K": [0.64, 0.77, 3.7, 35]}}, "undoped_seebeck_coefficient_microvolt_per_K": {"300 K": -239, "600 K": -148, "900 K": -142}, "undoped_seebeck_coefficient_with_scattering_by_density_of_states_microvolt_per_K": {"300 K": -415, "600 K": -287, "900 K": -244}, "undoped_seebeck_coefficient_by_axis_microvolt_per_K": {"a": {"300 K": -317, "600 K": -158, "900 K": -141}, "c": {"300 K": -10, "600 K": -126, "900 K": -142}}, "undoped_conductivity_over_relaxation_time_1e18_per_ohm_m_s": {"300 K": 0.00011, "600 K": 0.063, "900 K": 0.7}, "undoped_conductivity_over_relaxation_time_by_axis_1e18_per_ohm_m_s": {"a": {"300 K": 0.00012, "600 K": 0.067, "900 K": 0.73}, "c": {"300 K": 8e-05, "600 K": 0.056, "900 K": 0.63}}, "undoped_carriers_of_each_sign_per_cm3": {"300 K": 1400000000000000.0, "600 K": 9.2e+17, "900 K": 1.1e+19}, "fermi_level_above_the_conduction_band_bottom_eV": {"300 K": [-0.08, -0.02, 0.06, 0.23], "600 K": [-0.22, -0.12, 0.01, 0.22], "900 K": [-0.23, -0.19, -0.05, 0.2]}, "conductivity_mass_in_electron_masses": {"300 K": [0.61, 0.61, 0.63, 0.71], "600 K": [0.65, 0.65, 0.66, 0.72], "900 K": [0.69, 0.69, 0.69, 0.74]}, "seebeck_mass_in_electron_masses": {"300 K": [1.4, 1.4, 1.6, 1.6], "600 K": [1.6, 1.6, 1.6, 1.6], "900 K": [1.6, 1.6, 1.6, 1.7]}, "highest_power_factor_over_relaxation_time_1e10_W_per_m_K2_s": {"300 K": 15, "600 K": 37, "900 K": 64}, "doping_at_that_power_factor_per_cm3": {"300 K": 2e+20, "600 K": 4e+20, "900 K": 8e+20}, "seebeck_coefficient_at_that_power_factor_microvolt_per_K": {"300 K": -129, "600 K": -144, "900 K": -142}, "gap_of_these_bands_eV": 0.51}, "ground_state": {"method": "r²SCAN", "program": "dft", "energy_above_hull_meV_per_atom": 0, "magnetic_order": "none"}, "notes_on_the_results": {"notes": ["The undoped crystal's own electrons and holes change the coefficient by 10 μV/K or more up to 10¹⁸ per cm³ at 600 K and up to 10¹⁹ at 900 K, and the second set's often at heavier doping and lower temperature too. Those values hang on the gap, and on giving electrons and holes the same relaxation time. HSE06 gives these bands a gap of 0.50 eV.", "The bands have a gap of 0.51 eV, against a gap of 0.58 eV without spin–orbit coupling.", "Within 0.3 eV of their bottom, the conduction bands have minima at Γ (one valley), at the zone-boundary point k = (0, 0, 1) (one valley, shared by 2 bands, 0.05 eV higher) and at a point near k = (0, 0, 0.72) (2 valleys, 0.26 eV higher). Here k is in the reciprocal axes of the conventional cell. Valleys with a barrier of under 15 meV between them count as one."]}, "run_times": {"this_property": ["r²SCAN+SOC single point with band energies, 3 runs (12 atoms, 5×5×5 k-mesh): from 46 s (bands at 27 k-points) to 1.7 min (bands at 124 k-points) on 16 vCPUs (Intel Xeon), summing to 4.0 min.", "BoltzTraP2, band interpolation and Boltzmann transport (12 atoms, 22 bands, 225 irreducible k-points): 7 s on 4 vCPUs (AMD EPYC).", "BoltzTraP2, band interpolation and search for valleys (12 atoms, 22 bands, 225 irreducible k-points): 3 s on 4 vCPUs (AMD EPYC).", "Together these used 64 vCPU-minutes."]}}